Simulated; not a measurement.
{"formula": "DyAuGe", "space_group": "P6_3mc", "property": "electric field gradients and quadrupole couplings", "method": {"name": "r²SCAN", "program": "our DFT code", "known_error": "These runs use's own PAW data, which differ from the ground state's."}, "notes": ["The gradients are for atoms at rest. Vzz is the tensor's principal value of largest size. A coupling is the size of eQVzz/h, for the isotope's tabulated quadrupole moment Q (Stone, IAEA, INDC(NDS)-0833, 2021).", "Spin–orbit coupling is left out, which can move the gradients at and beside Au. In our tests it moved some heavy elements' by next to nothing, and Bi's in Bi₂Se₃ by over half.", "In our tests on five metals of lanthanides with 4f in the core, each relaxed in both codes, our DFT code's and VASP's gradients at atoms other than the lanthanide and Pt differed by up to a quarter, and small ones and their asymmetries by more.", "Any hyperfine field from the 4f moments of Dy is left out.", "The remaining notes are on the crystal's structure and ground state.", "Dy is calculated as trivalent, with its 4f electrons held in the core, so their moment and levels are left out. Its PAW file is pslibrary's, regenerated with an added f projector that was set by agreement with VASP.", "The ground state's values with spin–orbit coupling are our DFT code's without it, plus the changes that VASP finds in r²SCAN, since our DFT code can't add it with our PAW files that hold 4f electrons in the core."], "caution": "Some of these results are doubtful; see the notes after them.", "structure": {"cell": {"a": 4.423, "c": 7.336}, "sites": [["Dy", "2a", 0, 0, 0], ["Au", "2b", "1/3", "2/3", 0.2115], ["Ge", "2b", "1/3", "2/3", 0.792]], "relaxed_in": "r²SCAN", "starting_structure": "a calculated one from the Materials Project"}, "values": {"sites": {"Dy": {"Vzz_1e21_V_per_m2": null}, "Au": {"Vzz_1e21_V_per_m2": 18.3, "asymmetry": 0.0, "Vzz_axis": "along c", "isotope": "197Au", "quadrupole_coupling_size_MHz": 242, "highest_NQR_line_MHz": 121}, "Ge": {"Vzz_1e21_V_per_m2": 3.93, "asymmetry": 0.0, "isotope": "73Ge", "quadrupole_coupling_size_MHz": 18.6, "highest_NQR_line_MHz": 3.11}}}, "ground_state": {"method": "r²SCAN", "program": "our DFT code", "energy_above_hull_meV_per_atom": 0, "magnetic_order_without_4f_moments": "none"}, "notes_on_the_results": {"notes": ["In 10²¹ V/m², Vzz comes out as +0.21 (asymmetry 0.00) at Dy. That isn't given as a value, since the 4f electrons are frozen as a round shell, which leaves out their own gradient.", "By Löwdin's projections in our DFT code, Au's d orbitals hold 9.55 electrons, and dxy + dx²−y² − (dxz + dyz)/2 − dz² is −0.07, with z along the axis of Vzz. These counts move charge from anions to cations, so they compare only between sites with like neighbours, and to about 0.03 electron. A positive imbalance makes Vzz more positive, but uneven p orbitals, which aren't counted, often outweigh it.", "The gradient at Au is less sure than the known error says. Those of linear gold(I) were 11 to 38% too small, and those of square-planar gold(III) up to 1.9 mm/s off, most of all where the measured one is near zero.", "At Ge, a coarser mesh of k-points may change the gradient by up to a quarter, or by 0.04 × 10²¹ V/m² where it is small.", "The remaining notes are on the crystal's structure and ground state.", "Learned potentials relaxed some other structures of this formula and put them higher, and DFT didn't calculate them, so one may still be lower."]}, "run_times": {"this_property": ["Our DFT code, r²SCAN single point with electric field gradients (6 atoms, 3,971 k-points): 94 s on 4 vCPUs (Intel Xeon).", "Our DFT code, r²SCAN single point with electric field gradients on a coarser k-mesh as a check (6 atoms, 2,025 k-points): 43 s on 4 vCPUs (Intel Xeon).", "Our DFT code, r²SCAN single point (6 atoms, 847 k-points): 15 s on 4 vCPUs (AMD EPYC).", "Together these used 10 vCPU-minutes."]}}